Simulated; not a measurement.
{"formula": "BaIr2Al9", "space_group": "P6/mmm", "property": "Mössbauer parameters", "of": {"nucleus": "193Ir"}, "method": {"name": "r²SCAN", "program": "dft", "known_error": "These runs use's own PAW data, which differ from the ground state's."}, "notes": ["Spin–orbit coupling is left out, which can move the gradients at and beside Ir. In our tests it moved some heavy elements' by next to nothing, and Bi's in Bi₂Se₃ by over half."], "values": {"sites": {"Ir": {"isomer_shift_mm_per_s": 0.95, "quadrupole_splitting_mm_per_s": -1.55, "Vzz_1e21_V_per_m2": -10.1, "asymmetry": 0, "Vzz_axis": "along c"}}}, "structure": {"cell": {"a": 8.137, "c": 4.065}, "sites": [["Ba", "1a", 0, 0, 0], ["Ir", "2c", "1/3", "2/3", 0], ["Al", "3f", 0.5, 0, 0], ["Al", "6m", 0.2136, 0.4272, 0.5]], "relaxed_in": "r²SCAN", "starting_structure": "a calculated one from the Open Quantum Materials Database"}, "ground_state": {"method": "r²SCAN", "program": "dft", "energy_above_hull_meV_per_atom": 0, "magnetic_order": "none"}, "notes_on_the_results": {"notes": ["The parameters are for atoms at rest. Velocities are for the γ ray of 73 keV. The splitting has the sign of eQVzz, for the ground level's tabulated quadrupole moment Q of +751 mb (Stone, IAEA, INDC(NDS)-0833, 2021).", "By Löwdin's projections in the DFT code, Ir's d orbitals hold 8.23 electrons, and dxy + dx²−y² − (dxz + dyz)/2 − dz² is −0.04, with z along the axis of Vzz. These counts move charge from anions to cations, so they compare only between sites with like neighbours, and to about 0.03 electron. A positive imbalance makes Vzz more positive, but uneven p orbitals, which aren't counted, often outweigh it.", "The isomer shift is against Ir metal, from the density at the nucleus by a straight line that is fitted to the measured shifts of 7 sites. So few sites make the known error itself unsure, and five of them are complex ions, which we calculated in salts of our own choice."]}, "run_times": {"this_property": ["r²SCAN single point with electric field gradients (12 atoms, 1,024 k-points): 33 s on 4 vCPUs (Intel Xeon).", "r²SCAN single point with electric field gradients on a coarser k-mesh as a check (12 atoms, 432 k-points): 31 s on 4 vCPUs (Intel Xeon).", "r²SCAN single point (12 atoms, 432 k-points): 17 s on 4 vCPUs (AMD EPYC).", "Together these used 5.4 vCPU-minutes."]}}